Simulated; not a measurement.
{"formula": "Pd4Sb", "space_group": "Cmmm", "property": "relaxed structure and formation energy", "method": {"name": "r²SCAN", "program": "dft", "known_error": "On compounds other than oxides and halides in our tests, it missed measured formation enthalpies by 0.06 eV per atom and volumes by 1.6% on average. Its competing phases and elements may have used any of our builds. Put on one zero, their energies agreed within 0.13 meV per atom in nine of ten, but about one magnetic run in fifty ended in another state."}, "notes": ["A learned potential took the relaxation's first steps, and DFT finished it. No distortion of lower symmetry was looked for, except any that an order of spins or orbitals brings, so the crystal may be unstable against one.", "The values with spin–orbit coupling rest on a further run, with no atom moved. All the others leave it out.", "The hull is built from a list of measured and predicted phases of these elements, in the same method. Most of those were relaxed by a learned potential and then loosely by DFT, which in a few left the potential's cell as it was.", "In our tests the cohesive energies of 22 transition metals missed by 0.4 eV per atom on average, and a compound carries its elements' errors in proportion.", "The states at the Fermi level are averaged over about 0.1 eV.", "A label such as Pd1 counts that element's sites, in the structure's order.", "The formation energy is relative to fcc Pd (ferromagnetic in r²SCAN, unlike the real metal; the moments lower that metal by about 10 meV per Pd atom) and rhombohedral Sb."], "caution": "Some of these results are doubtful; see the notes after them.", "values": {"formation_energy_eV_per_atom": -0.288, "energy_above_hull_meV_per_atom": 71, "cohesive_energy_eV_per_atom": 4.08, "band_gap_eV": 0.0, "states_at_fermi_level_per_eV_per_atom": 0.44, "unenhanced_sommerfeld_coefficient_mJ_per_K2_per_mol_of_atoms": 1.04, "density_g_per_cm3": 10.42, "volume_Å3_per_atom": 17.44, "magnetic_order": "none", "formation_energy_with_spin_orbit_eV_per_atom": -0.282, "band_gap_with_spin_orbit_eV": 0.0, "states_at_fermi_level_with_spin_orbit_per_eV_per_atom": 0.45, "dimensions_of_bonding": 3, "is_polar": false, "nearest_neighbours_Å": {"Pd–Sb": 2.62}, "neighbours": {"Pd1": "2 Sb at 2.64 Å and 9 Pd (2 at 2.82, 6 at 2.85 and 1 at 3.39 Å)", "Pd2": "2 Sb at 2.62 Å and 8 Pd (2 at 2.82, 2 at 2.84 and 4 at 2.85 Å)", "Sb": "8 Pd (4 at 2.62 and 4 at 2.64 Å) [cube]"}, "shortest_distances_of_other_pairs_Å": {"Sb–Sb": 3.99}, "lowest_mixture_of_other_formulas": [{"formula": "Pd5Sb", "space_group": "C2/m", "share_of_atoms": 0.64, "formation_energy_eV_per_atom": -0.315, "structure_is_by_analogy": true}, {"formula": "Pd20Sb7", "space_group": "R-3", "share_of_atoms": 0.36, "formation_energy_eV_per_atom": -0.439, "structure_is_from": "the Materials Project"}], "energy_above_that_mixture_meV_per_atom": 71}, "structure": {"cell": {"a": 4.058, "b": 10.774, "c": 3.99}, "sites": [["Pd", "4i", 0, 0.3429, 0], ["Pd", "4j", 0, 0.1577, 0.5], ["Sb", "2a", 0, 0, 0]], "relaxed_in": "r²SCAN", "before_relaxation": {"source": "a calculated one from the Alexandria database", "space_group": "Cmmm", "cell": {"a": 4.133, "b": 10.625, "c": 4.086}, "sites": [["Pd", "4i", 0, 0.3442, 0], ["Pd", "4j", 0, 0.156, 0.5], ["Sb", "2a", 0, 0, 0]]}}, "notes_on_the_results": {"notes": ["Another structure of this formula, one built by analogy with a form of LiPd₃Sb, in space group P-1, lies 64 meV per atom below the crystal. That structure has a formation energy of −0.353 eV per atom and 16.1 Å³ per atom, and is listed with 10 atoms in its primitive cell. On its own mesh of k-points, that structure's gap is zero in r²SCAN.", "No lower state came from starting with parallel spins."]}, "run_times": {"relaxation_and_ground_state": ["The learned potential PET-MAD, first guess at the structure, which DFT may not use (5 atoms): 17 s on 4 vCPUs (Intel Xeon).", "r²SCAN single point, 5 runs (5 atoms): from 8 s (120 k-points, spin-polarised) to 19 s (972 k-points) on 4 vCPUs (Intel Xeon), summing to 66 s.", "r²SCAN relaxation (5 atoms, 480 k-points, 5 steps): 34 s on 4 vCPUs (Intel Xeon).", "r²SCAN relaxation (5 atoms, 972 k-points, 5 steps): 17 s on 16 vCPUs (Intel Xeon).", "r²SCAN single point with band energies (5 atoms, 480 k-points, bands at 375 k-points): 29 s on 4 vCPUs (Intel Xeon).", "r²SCAN single point with density of states (5 atoms, 256 k-points, 2,048-point k-mesh for the density of states): 29 s on 4 vCPUs (Intel Xeon).", "r²SCAN+SOC single point with density of states (5 atoms, 256 k-points, 2,048-point k-mesh for the density of states): 21 s on 16 vCPUs (Intel Xeon).", "Together these used 22 vCPU-minutes."]}}